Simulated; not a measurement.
{"formula": "Lu3CuO6", "space_group": "P-1", "property": "magnetic ground state among collinear orders", "method": {"name": "r²SCAN", "program": "dft", "known_error": "On insulators without a U in our tests, it told rightly whether a magnet has a net moment or is an antiferromagnet in 124 of 135, missed measured ordered moments by 0.4 μB on average, and gave an order to 9 of 22 that really have none."}, "notes": ["In our tests on oxides and fluorides of Cu or Ag that is beyond divalent, the gap in r²SCAN was typically 45 to 65% narrower than HSE06's, which may itself be too wide."], "structure": {"cell": {"a": 3.459, "b": 5.314, "c": 6.786, "alpha": 90.28, "beta": 102.15, "gamma": 91.86}, "sites": [["Lu", "1a", 0, 0, 0], ["Lu", "2i", 0.3912, 0.4658, 0.7313], ["Cu", "1b", 0, 0, 0.5], ["O", "2i", 0.1253, 0.8111, 0.2967], ["O", "2i", 0.1551, 0.3019, 0.3939], ["O", "2i", 0.4742, 0.7417, 0.9729]], "relaxed_in": "r²SCAN", "starting_structure": "a calculated one, made by putting other elements into a structure from the Materials Project or the Crystallography Open Database and relaxing it with the learned potential PET-OMat"}, "values": {"magnetic_order": "none", "kind_of_order_is_decided_in_this_method": true, "net_moment_μB_per_formula_unit": 0.0}, "ground_state": {"method": "r²SCAN", "program": "dft", "energy_above_hull_meV_per_atom": 25}, "notes_on_the_results": {"notes": ["No moments survive from a start with parallel spins."]}}